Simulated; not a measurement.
{"formula": "Ca3Ge3Mo2O12", "space_group": "Ia-3d", "property": "lattice thermal conductivity", "of": {"temperature_K": 600}, "method": {"name": "the phonons' Boltzmann equation with three-phonon, four-phonon and isotope scattering but none by spins, and wave-like tunnelling between branches, on forces from r²SCAN+U", "program": "The DFT code, phono3py 4.13 and FourPhonon 1.3, with our own scripts for the force constants and the isotopes' scattering", "known_error": "In our test of r²SCAN near 300 K on 44 crystals that are bonded in three dimensions, it lay typically 13% above single crystals' measured values and 50% above polycrystals', and one in ten was off by a factor of 2. None of those was a metal or a magnet, or held hydrogen. Our tests used an earlier version of our scripts."}, "notes": ["The crystal is taken as perfectly ordered, and any mixing of its elements on one kind of site, as in a solid solution, would usually lower the conductivity, and greatly if their masses differ widely.", "The conductivity is a mean over directions, for the perfect lattice as it is at 0 K, whether or not that survives to this temperature.", "The force constants were fitted to the forces in 18 randomly displaced supercells, with Born charges found by perturbation theory with PBEsol+U, on the crystal as relaxed in that, with a U of 4.38 eV on Mo.", "The forces are those of the antiferromagnetic state that was calculated, at 0 K. Heat that the spins carry is left out, and so is their scattering of phonons. That scattering would lower the lattice's part, above all where the spins are disordered. In our test at 300 K, MnF₂, MnO and MnTe, and NiO and Fe₂O₃ with a U, came out at 0.7 to 1.4 times their measured conductivities, but Cr₂O₃ at 3.4 times.", "The strongest bonds set the cubic forces' share, which says little of a loosely held atom.", "The carriers' medians are weighted by the heat that each mode carries, and that of the free path needn't be the product of the other two. These medians follow whichever modes still carry the heat, so more scattering can raise them.", "Branches are counted from the lowest at each wavevector.", "The phonons' mesh has 125 wavevectors, and a listed mode's share of the heat is that of all its equivalent wavevectors together. The modes nearest Γ also stand for the longer waves that the mesh misses, so their shares, and those of the lowest frequencies, depend on the mesh.", "Tunnelling between branches is in the conductivity, and is left out of the shares of the heat and of the medians.", "The heat capacity and the diffusivity too are the vibrations' alone.", "Wavevectors q are in the reciprocal axes of the conventional cell.", "The remaining notes are on the crystal's structure and ground state.", "The gap in r²SCAN+U may be too narrow, but a U on Mo or W can also open a gap in a crystal that is really a metal.", "r²SCAN+U can choose the wrong magnetic order, or give one to a crystal that really has none."], "values": {"conductivity_W_per_m_K": 3.2, "isotopically_pure_conductivity_W_per_m_K": 3.2, "conductivity_in_100_nm_grains_W_per_m_K": 2.7, "frequency_below_which_heat_is_carried_in_100_nm_grains_cm-1": {"50%": 82, "90%": 195}, "percent_of_heat_by_the_lowest_three_branches_in_100_nm_grains": 55, "lattice_thermal_diffusivity_mm2_per_s": 1.0, "isochoric_heat_capacity_MJ_per_m3_K": 3.09, "heat_carriers": {"median_free_path_nm": 18, "median_speed_km_per_s": 3.4, "median_lifetime_ps": 4.8, "percent_of_heat_capacity_that_carries_half_the_heat": 0.5}, "frequency_below_which_heat_is_carried_cm-1": {"50%": 58, "90%": 168}, "percent_of_heat_by_frequency_cm-1": {"0 to 50": 44, "50 to 100": 30, "100 to 150": 15, "150 to 200": 4, "200 to 250": 2, "250 to 300": 2, "over 300": 3}, "percent_of_heat_by_branch": {"1": 20, "2": 21, "3": 22, "4": 3, "5": 4, "6": 2, "7 to 240": 27}, "modes_that_carry_the_most_heat": [{"branch": 3, "at": "q = (1/5, 1/5, 0)", "equivalent_wavevectors": 12, "frequency_cm-1": 49, "speed_km_per_s": 6.4, "lifetime_ps": 8.9, "percent_of_heat": 12.2}, {"branch": 2, "at": "q = (1/5, 1/5, 0)", "equivalent_wavevectors": 12, "frequency_cm-1": 29, "speed_km_per_s": 3.9, "lifetime_ps": 18, "percent_of_heat": 9.2}, {"branch": 1, "at": "q = (1/5, 1/5, 0)", "equivalent_wavevectors": 12, "frequency_cm-1": 25, "speed_km_per_s": 3.3, "lifetime_ps": 20, "percent_of_heat": 7.4}, {"branch": 3, "at": "q = (2/5, 1/5, 1/5)", "equivalent_wavevectors": 24, "frequency_cm-1": 83, "speed_km_per_s": 5.6, "lifetime_ps": 3.4, "percent_of_heat": 5.4}, {"branch": 1, "at": "q = (2/5, 1/5, 1/5)", "equivalent_wavevectors": 24, "frequency_cm-1": 45, "speed_km_per_s": 3.5, "lifetime_ps": 8.1, "percent_of_heat": 4.9}, {"branch": 2, "at": "q = (2/5, 1/5, 1/5)", "equivalent_wavevectors": 24, "frequency_cm-1": 48, "speed_km_per_s": 3.6, "lifetime_ps": 6.9, "percent_of_heat": 4.6}, {"branch": 2, "at": "q = (3/5, 1/5, 0)", "equivalent_wavevectors": 24, "frequency_cm-1": 58, "speed_km_per_s": 3.4, "lifetime_ps": 5.2, "percent_of_heat": 2.6}, {"branch": 1, "at": "q = (3/5, 1/5, 0)", "equivalent_wavevectors": 24, "frequency_cm-1": 55, "speed_km_per_s": 3.2, "lifetime_ps": 5.6, "percent_of_heat": 2.5}], "heat_capacity_weighted_anharmonic_linewidth_percent_of_frequency": 2.9, "cubic_forces_at_classical_thermal_displacements_percent_of_harmonic": 21, "four_phonon_percent_of_heat_carrying_phonons_scattering": 8, "tunnelling_percent_of_conductivity": 33}, "structure": {"cell": {"a": 12.547}, "sites": [["Ca", "24c", 0.125, 0, 0.25], ["Ge", "24d", 0.375, 0, 0.25], ["Mo", "16a", 0, 0, 0], ["O", "96h", 0.0351, 0.0546, 0.6567]], "relaxed_in": "r²SCAN+U (U = 2.7 eV on Mo)", "starting_structure": "a calculated one from the Alexandria database"}, "ground_state": {"method": "r²SCAN+U", "program": "dft", "energy_above_hull_meV_per_atom": 0, "magnetic_order": "antiferromagnetic"}, "notes_on_the_results": {"notes": ["The isotopes' scattering is by Tamura's formula, with each atom's density of modes from our own sum over 4,166 wavevectors, in place of phono3py's widths.", "The conductivity may not be converged, since the mesh of phonons has only 125 wavevectors.", "The conductivity would be 6% higher without four-phonon scattering, and 1% higher in the relaxation-time approximation.", "Our own correction for the longest sound waves, which phono3py's mesh samples poorly, gives 11% of the conductivity.", "The grains' walls are taken to scatter every phonon. The conductivity in grains includes 1.0 W/(m K) of tunnelling, which was calculated again with the walls' scattering added to the modes' widths.", "Tunnelling isn't calculated again for the mean values without four-phonon scattering and with one isotope of each element, but is held at 1.0 W/(m K).", "By the fitted force constants, the lowest optical mode at Γ is 103 cm⁻¹, with 41% of its kinetic energy on Ge, 34% on Mo and 23% on O; and the lowest mode of the waves that double the cell, at N, is 61 cm⁻¹, moving the atoms mostly across the wavevector, with 32% of its kinetic energy on Ge, 27% on Mo, 26% on O and 16% on Ca. A mode can be low because its atoms are heavy, so these shares needn't show which atom is held most loosely.", "A separate calculation of its harmonic spectrum, by frozen waves, found no imaginary mode at its own wavevectors."]}, "run_times": {"this_property": ["Drawing of randomly displaced supercells: 6 s on 4 vCPUs (Intel Xeon).", "r²SCAN+U single point, 22 runs (spin-polarised): from 87 s (320 atoms, 1 k-point) to 6.2 min (400 atoms, 2 k-points) on 16 vCPUs, summing to 66 min.", "PBEsol+U single point, 2 runs (80 atoms, spin-polarised): 21 s (3×3×3 k-mesh) and 34 s (4×4×4 k-mesh) on 16 vCPUs.", "PBEsol+U relaxation (80 atoms, 3×3×3 k-mesh, spin-polarised, 6 steps): 41 s on 16 vCPUs (AMD EPYC).", "PBEsol+U single point with band energies, 2 runs (80 atoms, 4×4×4 k-mesh, spin-polarised): 42 s (bands at 8 k-points) and 51 s (bands at 4 k-points) on 16 vCPUs (AMD EPYC).", "PBEsol+U DFPT permittivity and Born charges with their ground state (80 atoms, 3×3×3 k-mesh, further k-points of its own for the field's response, spin-polarised): 3.4 min on 16 vCPUs (AMD EPYC).", "phono3py and FourPhonon, phonon Boltzmann transport with three-phonon scattering and randomly sampled four-phonon processes, after a fit of force constants to given forces (80 atoms, 125 three-phonon q-points): 14 min on 60 vCPUs (Intel Xeon).", "Together these used 33 vCPU-hours."]}}